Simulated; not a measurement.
{"material": "amorphous As₆Se₉₄", "family": "selector and phase-change alloys", "design": {"base": "Se", "second": "As", "second_percent": 6, "third": null, "third_percent": 0, "fourth": null, "fourth_percent": 0}, "nominal_atomic_percent": {"As": 6.0, "Se": 94.0}, "method": "One cell of this glass, which learned potentials quenched from the melt and DFT then relaxed. One cell's values scatter about the glass's. The melts were cooled under a load, which was chosen to bring six trial glasses near their measured densities. So fast a quench leaves more disorder than a real glass has, and the composition may really crystallise or unmix. VASP then calculated the cells in r²SCAN+rVV10 at one k-point, without spin. A cell counts as relaxed if no force is over 0.15 eV/Å. A learned potential proposes how the ions follow a strain or a field, and directions in which it slides are pinned. That can leave one cell's modulus a fifth too high. The moduli are Voigt's averages, an upper bound. Neighbours are counted within 0.4 Å of the sum of their covalent radii but not across four-membered rings, and their means are over the atoms. The mean bond length averages each kind of bond's median. The formation energy is from the elements' crystals and molecules, whose runs had their own cutoff and k-meshes, with no correction. The electrons' responses are plain r²SCAN's. The spectrum is of independent electrons on a finer mesh, with the empty bands raised by HSE06's shift. Tauc's line is fitted where α is 100,000 to 400,000 per cm. The index is at 1550 nm, from that spectrum alone. The index leaves out the defects' absorption, below the Tauc gap or under 0.25 eV in r²SCAN. A nearly gapless cell's index can be a fifth from the others'.", "check_against_measurements": {"summary": "Against measurements on chalcogenide films and glasses, this method's mean error, and its root-mean-square error in a change, were: density 3% low and 4% (32 cases, and 1 with no value); Young's modulus 14% low and 20% (32 cases); index 7% high and 11% (18 cases); dielectric constant κ 4% high and 24% (8 cases, and 2 with no value); Tauc gap 22% low and 29% (27 cases). Over amorphous materials of all sorts, they were 1% high and 2% for 50 bond lengths, and 1% high and 13% for 53 coordination numbers. Between like materials the Tauc gap did no better than predicting no change. There were too few cases to judge dielectric constant κ. No formation energy or thermal conductivity was compared.", "properties": {"density": {"bar": "met", "least_change_taken_as_resolved": "10%"}, "Young's modulus": {"bar": "missed, with an error in a change of 20%, against a bar of 13% and 44% for predicting no change", "least_change_taken_as_resolved": "22%"}, "refractive index": {"bar": "missed, with an error in a change of 11%, against a bar of 3.5% and 22% for predicting no change", "least_change_taken_as_resolved": "13%"}, "mean bond length": {"bar": "missed, with an error in a change of 2.7% among films, against a bar of 2% and 22% for predicting no change", "least_change_taken_as_resolved": "4%"}, "mean coordination number": {"bar": "missed, with an error in a change of 13% (15% among films), against a bar of 10% and 69% for predicting no change", "least_change_taken_as_resolved": "17%"}}, "failed": {"Tauc gap, between like materials": "an error in a change of 29%, against a bar of 9% and 24% for predicting no change"}}, "atoms_in_the_cell": {"As": 6, "Se": 94}, "density_g_per_cm3": 4.184, "youngs_modulus_gpa": 11.074, "mean_coordination": 2.08, "mean_bond_length_angstrom": 2.368, "formation_energy_ev_per_atom": 0.087, "bulk_modulus_gpa": 9.608, "shear_modulus_gpa": 4.233, "failures": [], "structure_from_the_learned_potential": {"cubic_cell_side_angstrom": 14.577, "positions_angstrom": {"As": [[6.801, 4.738, 6.704], [0.643, 12.458, 5.04], [11.767, 12.872, 3.223], [14.212, 1.317, 0.078], [0.455, 5.828, 9.402], [4.922, 14.356, 1.736]], "Se": [[11.427, 13.951, 10.664], [6.556, 10.481, 9.71], [1.039, 4.08, 3.821], [9.37, 1.646, 12.771], [8.677, 2.078, 5.109], [10.832, 1.349, 5.671], [7.022, 0.681, 7.673], [6.335, 11.0, 0.768], [0.279, 0.076, 7.54], [4.92, 1.48, 7.111], [4.67, 11.1, 3.721], [10.974, 7.938, 2.286], [13.983, 1.799, 12.296], [9.881, 5.115, 10.356], [6.554, 14.297, 9.819], [0.644, 9.258, 6.572], [9.059, 5.586, 6.507], [5.831, 3.273, 3.526], [3.042, 8.032, 9.332], [12.123, 7.119, 5.826], [8.503, 10.906, 1.775], [2.966, 1.26, 1.768], [10.7, 10.676, 9.299], [11.867, 4.3, 8.04], [11.356, 10.831, 4.406], [11.214, 10.662, 11.6], [14.367, 14.207, 11.591], [11.159, 4.564, 13.657], [10.212, 8.058, 0.085], [11.335, 1.36, 9.49], [9.814, 10.387, 14.501], [13.65, 3.856, 9.521], [5.603, 5.957, 12.576], [7.022, 2.229, 12.684], [10.084, 11.851, 6.091], [1.774, 2.12, 4.809], [2.821, 4.775, 0.171], [3.063, 8.432, 11.648], [12.912, 4.871, 6.04], [14.336, 8.911, 10.809], [9.157, 5.344, 12.552], [8.643, 3.311, 9.476], [9.415, 13.957, 12.449], [7.618, 13.679, 14.406], [14.1, 11.288, 6.825], [12.532, 8.026, 7.941], [14.057, 3.699, 0.476], [13.523, 3.82, 2.758], [10.233, 4.583, 1.221], [3.726, 14.113, 6.473], [0.729, 2.297, 6.997], [5.928, 14.378, 3.969], [8.201, 0.2, 3.679], [14.144, 8.815, 4.304], [5.652, 7.087, 4.396], [3.271, 12.874, 2.658], [6.663, 4.557, 9.101], [9.102, 5.439, 4.167], [7.913, 12.39, 9.666], [4.526, 5.22, 3.514], [1.664, 5.358, 7.311], [13.664, 7.165, 12.344], [5.481, 10.412, 7.607], [2.282, 10.077, 8.554], [11.926, 0.86, 0.703], [6.079, 0.078, 13.005], [11.705, 13.238, 14.513], [4.925, 5.785, 0.249], [13.138, 12.022, 1.465], [13.859, 8.151, 14.433], [6.783, 2.943, 1.311], [2.362, 13.89, 8.352], [5.334, 8.237, 12.15], [1.548, 8.462, 0.359], [13.558, 10.857, 11.774], [3.144, 2.489, 14.312], [5.489, 6.763, 6.721], [2.876, 3.098, 9.843], [3.32, 10.258, 5.319], [2.879, 12.274, 11.454], [5.045, 9.435, 1.904], [10.708, 0.038, 7.569], [1.762, 10.834, 0.263], [13.445, 14.005, 4.503], [1.891, 4.846, 11.065], [7.17, 9.7, 6.129], [8.905, 7.646, 3.389], [0.508, 10.718, 3.306], [2.219, 14.448, 11.9], [7.901, 11.769, 5.274], [10.366, 8.407, 8.833], [3.58, 11.47, 13.559], [9.066, 2.555, 1.594], [3.7, 4.551, 8.197]]}}, "structure_relaxed_by_dft": {"cubic_cell_side_angstrom": 14.619, "positions_angstrom": {"As": [[6.955, 4.744, 6.871], [0.405, 12.839, 5.251], [11.515, 12.433, 3.373], [14.397, 0.891, 14.585], [0.506, 5.792, 9.36], [5.066, 14.544, 1.681]], "Se": [[11.677, 13.783, 10.549], [6.093, 10.557, 9.466], [1.123, 4.005, 3.64], [9.649, 1.302, 12.983], [8.556, 2.181, 5.151], [10.702, 1.445, 5.698], [6.946, 0.872, 7.808], [6.266, 11.079, 0.802], [0.215, 0.221, 7.413], [4.774, 1.528, 7.266], [4.449, 11.324, 3.638], [10.85, 8.112, 2.502], [14.206, 1.491, 12.248], [10.368, 5.235, 10.362], [6.736, 14.442, 9.932], [0.755, 9.693, 7.002], [9.247, 5.44, 6.514], [5.742, 3.314, 3.545], [3.017, 8.317, 9.541], [12.272, 7.033, 5.715], [8.438, 10.753, 1.733], [3.163, 1.442, 1.499], [10.528, 10.658, 9.051], [12.119, 4.017, 7.842], [11.217, 10.643, 4.938], [10.808, 10.437, 11.396], [0.407, 14.119, 11.389], [11.164, 4.536, 13.74], [10.355, 7.931, 0.234], [11.465, 1.222, 9.549], [9.596, 10.168, 14.411], [13.858, 3.753, 9.456], [5.899, 6.755, 12.871], [7.476, 2.0, 12.469], [9.734, 11.998, 6.153], [1.972, 2.104, 4.699], [3.156, 4.902, 14.614], [2.748, 8.515, 11.886], [13.241, 4.84, 5.98], [14.086, 8.788, 10.891], [9.608, 5.867, 12.46], [8.9, 3.512, 9.699], [9.779, 13.692, 12.325], [7.801, 13.448, 14.411], [13.944, 11.55, 6.996], [12.477, 7.884, 7.901], [14.248, 3.282, 0.365], [13.67, 3.557, 2.619], [10.303, 4.53, 1.278], [3.712, 14.12, 6.556], [1.024, 2.363, 6.894], [5.781, 0.007, 4.013], [8.089, 0.21, 3.84], [14.168, 8.962, 4.36], [5.554, 7.136, 4.461], [3.248, 13.071, 2.501], [6.973, 4.832, 9.287], [9.034, 5.355, 4.168], [7.632, 12.324, 9.478], [4.424, 5.263, 3.623], [1.92, 5.388, 7.398], [13.764, 7.007, 12.502], [5.227, 10.385, 7.279], [2.32, 10.45, 8.815], [12.12, 0.425, 0.652], [6.272, 14.585, 13.129], [11.823, 12.805, 0.023], [5.16, 6.096, 0.379], [12.878, 11.401, 1.709], [13.925, 8.074, 14.565], [6.731, 2.981, 1.366], [2.206, 13.837, 8.288], [4.918, 8.88, 12.665], [1.511, 8.721, 0.396], [13.121, 10.653, 11.827], [3.59, 2.657, 14.11], [5.716, 6.835, 6.814], [3.055, 3.237, 9.99], [2.668, 10.485, 5.291], [3.538, 12.405, 11.658], [4.783, 9.614, 2.005], [10.606, 0.072, 7.583], [1.207, 11.064, 14.428], [13.107, 13.952, 4.421], [1.883, 4.926, 11.144], [7.01, 9.69, 5.911], [8.734, 7.572, 3.433], [0.858, 10.753, 3.653], [2.769, 14.582, 11.716], [7.673, 11.804, 5.063], [10.218, 8.461, 8.374], [3.287, 11.96, 13.982], [9.019, 2.57, 1.612], [3.961, 4.758, 8.447]]}}, "run_times": ["melt and quench on a learned NEP in LAMMPS, and an anneal on PET-MAD-S 1.6, 6 runs (100 atoms): 1,048 to 1,594 s each on 4 vCPUs (AMD EPYC).", "r²SCAN+rVV10 relaxation in VASP, 6 runs (100 atoms): 586 to 2,111 s each on 16 vCPUs (AMD EPYC, Intel Xeon).", "r²SCAN response to a field in VASP, 4 runs (100 atoms): 2,051 to 4,631 s each on 16 vCPUs (AMD EPYC).", "r²SCAN+rVV10 force constants in VASP, 4 runs (100 atoms): 501 to 1,090 s each on 16 vCPUs (AMD EPYC, Intel Xeon).", "r²SCAN+rVV10 elastic constants in VASP, 6 runs (100 atoms): 676 to 1,736 s each on 16 vCPUs (AMD EPYC, Intel Xeon).", "HSE06 levels in VASP, 4 runs (100 atoms): 223 to 815 s each on 16 vCPUs (AMD EPYC).", "r²SCAN optical spectrum in VASP, 4 runs (100 atoms): 659 to 745 s each on 16 vCPUs (AMD EPYC)."]}